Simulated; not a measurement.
{"film": "Ru", "face": "Ru(10-15)", "precursor": "RuO4", "co_reactants": ["N2H4"], "about": "A calculated cycle of thermal atomic layer deposition (ALD), in growth on one face of the film itself, so it says nothing of nucleation on another material. Its values are calculated, and use a measurement only where they say so. The precursor and the process may never have been tried, and volatility wasn't calculated. * marks an adsorbed species, (g) a gas and (s) a solid. Formulas show which atoms are joined, and no multiple bonds.", "caveat": "In rev-vdW-DF2's tests of this slab with Cl, CO and an adatom, a finer k-mesh than the energies' moved an energy of adsorption by up to 0.01 eV (0.6%), a wider cell (where the site was the same) by 0.01 eV (0.6%), and more held layers by 0.13 eV (7.0%), where the percentages are of those energies' mean size.", "series": ["Thermal ALD on Ru(10-15) with N2H4, in which the metal's precursor changes", "Thermal ALD on Ru(10-15) from RuO4, in which the co-reactant changes", "Thermal ALD from RuO4 and N2H4, in which the film or its face changes"], "method": {"slab": "The slab was cut from the crystal at rev-vdW-DF2's lattice (a = 2.711, c = 4.276 Å), and is 7.2 Å thick, with its lowest 50% of atoms held. It has narrow (0001) terraces, between steps of both close-packed sorts.", "dft": "Plane-wave PAW DFT in our DFT code. Each adsorbed fragment and each step was calculated alone on a slab about 11 to 14 Å wide. Learned potentials proposed poses and paths, and rev-vdW-DF2 gave the structures and the adsorbates' harmonic vibrations. r²SCAN+rVV10, optB88-vdW and RPBE are single points on those. optB88-vdW is close kin to rev-vdW-DF2, so their agreement shows little. RPBE has no dispersion, and can leave a molecule unbound on those structures, which acts as a false barrier to its landing, so its kinetics means little for bulky precursors.", "network": "The steps were listed by rule: the loss of each ligand, the scissions of small fragments, chosen transfers of H and of ligands, and the ways to volatile products. A step outside that list may be faster. A metal complex or silane that any of our cycles doses is taken only in the pose in which it lands, even where a step makes it on the face. Some have a form that is lower by 0.2 to about 2 eV, so such a step can be far too slow.", "rates": "Harmonic transition-state theory, on the adsorbates' own modes less a saddle's lowest, with those under 50 cm⁻¹ raised to that, and ideal gases with their full entropy. There's no tunnelling, and equivalent paths count once. Diffusion and a molecule's landing in its adsorbed state are assumed to have no barrier. An atom joins or leaves a solid, with no barrier, as a bare adatom. On a flat face a lone one usually lies well above the solid, so the last ligand may leave more easily at a real step or island. A metal atom can also do so with one of the face's O, as at a kink, and in a further run with one halogen. Either can give etching, which may or may not be real. Where DFT's layers of a compound film's own elements, or of Al or Zn, gather into islands, atoms also pass straight between those and the solids, which can speed etching as well as growth, though a step's values are a lone adatom's. Other atoms first have to leave theirs.", "simulation": "Our own mean-field rate equations, with 15 sites a nm² and nothing fitted to measurements, ran from the clean face for up to 100 cycles. Residues can go on building up for thousands, so even a growth that isn't marked as still changing may later fall, or stop. By-products never return, one with a metal, Si or B but no C or H leaves no faster than its vapour pressure in that functional allows (where it isn't also a reactant, and the calculated solids and 100 Pa of O2 can make it up; RPBE's is often many powers of ten above the others', and can give false etching), and the face keeps its structure. In a cycle, residues stay on top and block the face, and a solid that their chemical potentials favour is only noted. The precursor was also run by itself, on the steps that all its cycles on this face share, and once more with its metal's carbides, nitrides, oxides and phosphides free to grow and one atomic layer of the film within reach. Any carbon of its own can also become graphite, with no barrier, in a third such run, and in no other. In those three its own O, and its N except on a nitride, are crowded as its other fragments are. No other solid has a surface of its own, so the model can miss the growth of an oxide that ends a real window. The cycles ended sooner only where they repeated exactly, or were very slow to integrate. Any others are marked as still changing if their deposit varied by over 5% plus 0.005 atoms a nm² in the last 30, unless they swing. A swing's mean can depend on the time steps. Bare foreign adatoms that are under 1e-20 a site name no solid, unless the face also holds islands of them, or bare carbon chains.", "crowding": "A fragment's binding weakens as in DFT's layers of it, or of one with the same two or more atoms other than H, and steeply beyond the densest, which a small cell can make too sharp for a large ligand. Any other, and NH3, is raised by the layer's spreading pressure times its van der Waals footprint, and if it's volatile by at most its binding. Any attraction in DFT's layers is left out, unless single atoms gather into islands. A gas with a calculated vapour pressure counts as volatile above 1e-4 Pa, a sharp switch that can itself start or stop the growth. Only this cycle's own layers lend their curves, so another cycle on this face may crowd the same fragment differently. A molecule that may lie on top of the layer takes almost no room, so one that evaporates slowly can pile up past a layer. A metal complex's saddle is raised as its reactants are, and any other by the mean of its two sides. There are no hydrogen bonds between unlike species, so NH3 and H2O are hindered too much. In 5678 of our rev-vdW-DF2 calculations of a fragment or a saddle in a layer of another, made after this rule was chosen, the mean rise was 0.52 eV, and 0.80 eV by this rule, whose mean error was 0.50 eV (77% of the rises' mean size). 40% of those layers were of O, CO, Cl or F, and 75% on pure metals. A full layer can jam, since a step's products need their whole size in it, which can give a false lack of growth. Growth can be very sensitive to those sizes: making one residue 7% smaller cut one cycle's a hundredfold, and giving fragments that differ only in H their own sizes, in place of one, moved some onsets by over 200 K, in several functionals alike. The model also assumes that H crowds only H, that bare metal atoms crowd only each other, that a co-reactant's own O, N, halogen, Si, B, Al or Zn species crowd only each other (but for O beside a halide or oxide precursor), and that all the rest crowd each other. In DFT's layers those groups do crowd each other. The assumption stands in for a real layer's defects and for reactions on top of it, so the groups' amounts can add up to more than a real face holds. One further run has a single group."}, "checks_against_measurements": ["This model missed our pass mark against published processes (70% of each outcome right, and temperatures within 50 K, better than guessing their median and 75% in order). So did an earlier version, whose cases guided its changes. It ran at its own doses, on flat faces, and is fitted to no case, but wasn't built blind to any. Growth counted, self-limited or not, at any temperature that the paper tried, unless one foreign solid stayed favoured. The figures are rev-vdW-DF2's. Its new cases are too few for a pass. Of 6 processes that grew the metal, it grew it in 3, but all of those are just old cases with one more dose. In 6 that grew an oxide or a nitride, it grew no metal, but nothing else either. For 7 precursors, its temperatures of decomposition were a mean 219 K from the published ones (42% of the absolute temperature; +162 K with its sign), or 120 K (23%; +40 K) if their carbon can become graphite, against 85 K for guessing their median. Many of the published ones are only upper bounds, and one is disputed. On the old cases, which are no test of the changes, it grew the metal in 19 of the 24 that did (RPBE in 4, and rev-vdW-DF2 in 2 if every adsorbate crowds every other), and wrongly in 3 of the 11 that didn't. It was off by 78 K (16%; +58 K) in 18 lowest reported temperatures of growth, against 47 K for guessing, and by 267 K (50%; +255 K) in 8 of decomposition, or 126 K (24%; +37 K) with graphite, against 86 K. Temperatures outside 50 to 650 °C count as those ends, and without graphite 9 of the 15 precursors didn't decompose below 650 °C. Most of the processes that grew the metal burn the ligands of Ru, Rh or Ir, and none confirms the model's growth from a chloride, or of a silicide or an aluminide.", "Against the tabulated enthalpies of 26 whole reactions of 12 precursors (halides, carbonyls and RuO₄), for each molecule of precursor, the mean absolute error was 1.57 eV (47% of the mean size) in rev-vdW-DF2, 1.59 (47%) in r²SCAN+rVV10, 1.94 (57%) in optB88-vdW and 1.76 (52%) in RPBE. Every one was too far uphill in every method, so the methods' spread doesn't show this error. VASP repeated three of them in all but RPBE, and was a further 0.05 to 0.36 eV uphill (2% to 13% of the error). In rev-vdW-DF2, 93 differences between them of over 0.3 eV (5.1 on average) were 15% off, and 95% had the right sign. So rev-vdW-DF2 missed our pass mark (0.5 eV and 15%). For 3 that burn two precursors' ligands, the mean absolute error was 5.53 eV (8.9% of the mean size) in rev-vdW-DF2, 4.46 (7.1%) in r²SCAN+rVV10, 5.67 (9.1%) in optB88-vdW and 4.88 (7.8%) in RPBE. So rev-vdW-DF2 missed our pass mark (the same).", "Against 15 barriers of small molecules on Ru, Rh, Ir and NiAl, derived from measurements (three are those of functionals that match molecular beams, one of them RPBE), the mean absolute error was 0.41 eV (46% of the mean size) in rev-vdW-DF2, 0.50 (55%) in r²SCAN+rVV10, 0.35 (39%) in optB88-vdW and 0.16 (18%) in RPBE. On average rev-vdW-DF2 put the 7 from the gas 0.56 eV (77%) too low, the 5 splittings on the surface 0.29 eV (31%) too low and the 3 recombinations 0.28 eV (22%) too high. In rev-vdW-DF2, 29 differences between them of over 0.2 eV (0.87 on average) were 58% off, and 86% had the right sign. So rev-vdW-DF2 missed our pass mark (0.2 eV and 25%, with differences under 50% off and 85% right in sign). RPBE met it. Trends between faces are barely tested. No measured case had a halogen, a precursor or a large ligand, or was on Mo or a silicide.", "Against 9 binding energies of H, O and small molecules on Ru, Rh and Ir, derived from measurements, the mean absolute error was 0.33 eV (29% of the mean size) in rev-vdW-DF2, 0.49 (43%) in r²SCAN+rVV10, 0.33 (29%) in optB88-vdW and 0.29 (25%) in RPBE. In rev-vdW-DF2, all of them were too strong. RPBE's error is mostly that of NH₃ and two alkanes, which it binds too weakly or not at all. So rev-vdW-DF2 missed our pass mark (0.2 eV and 25%, with differences under 50% off and 85% right in sign). Trends between faces are barely tested. No measured case had a halogen, a precursor or a large ligand, or was on Mo or a compound."], "this_network": {"fragments": 25, "steps": {"with a saddle": 41}, "layers": 8}, "how_steps_are_given": "All are for the bare face, and count from reactants that lie apart, so crowding changes them. A rate is the constant times each reactant's coverage, and a landing's is for one site at its dose's pressure. The lists of fastest steps rank only scissions, chosen transfers and desorption, and not additions or most other reverse steps, which may be faster.", "cycle": {"simulation": "rev-vdW-DF2's at 300 °C", "outcome": "self-limited growth", "its last cycle's balance for each Ru atom, to two figures, without traces but with side reactions, which an endless supply of gas can make huge": "RuO4(g) + 1.6e+06 N2H4(g) → Ru(s) + 3.3e+06 H2(g) + 1.6e+06 N2(g) + 330 NH3(g) + 4 H2O(g)", "route": "One closed route along that cycle's net flows, for one unit of Ru. Others run beside it, so its net reaction needn't be the balance.", "net": {"reaction": "RuO4(g) + 2 N2H4(g) → Ru(s) + 2 N2(g) + 4 H2O(g)", "electronic energy, and free energy at 200, 300 and 400 °C with each gas at 1 bar, in eV": {"rev-vdW-DF2": [-6.83, -9.2, -9.65, -10.1], "r²SCAN+rVV10": [-7.31, -9.68, -10.13, -10.57], "optB88-vdW": [-6.76, -9.14, -9.58, -10.03], "RPBE": [-6.79, -9.16, -9.61, -10.06]}, "by_other_methods": {"about": "Enthalpy at 298 K, partly from measurement. The gases and the solid's free atoms are in each method, in Gaussians, with rev-vdW-DF2's vibrations. It has no spin–orbit coupling, whose lowering of a heavy atom would put deposition further downhill. No rate or simulation uses it. Against the tabulated enthalpies of 12 reductions of gaseous halides and oxides by H₂, the mean absolute error was 0.46 eV (20% of the mean size) in ωB97M-V, 0.55 (23%) in ωB97M(2) and 0.35 (15%) in CCSD(T). So ωB97M-V missed our pass mark (0.5 eV and 15%). On the 26 reactions by which the slabs' methods were checked, the mean absolute error was 0.72 eV (21% of the mean size) in ωB97M-V, 0.85 (25%) in ωB97M(2) and 0.32 (9.4%) in CCSD(T). On the 3 that burn ligands, the mean absolute error was 1.68 eV (2.7% of the mean size) in ωB97M-V, 1.68 (2.7%) in ωB97M(2) and 0.32 (2.1%) in CCSD(T) (on the 1 that gave a value). No scored case had Rh or Ir.", "enthalpy_at_25_°C_eV": {"CCSD(T)": -9.97, "ωB97M-V": -11.26, "ωB97M(2)": -9.18}}}, "doses": [{"dose": "RuO4", "sum": "RuO4(g) → RuO4*", "steps": [{"step": "RuO4(g) → RuO4*", "rev-vdW-DF2": [-6.56, 0.0, 3.8, 3.8, 3.7], "r²SCAN+rVV10": [-7.36, 0.0, 3.8, 3.8, 3.7], "optB88-vdW": [-6.55, 0.0, 3.8, 3.8, 3.7], "RPBE": [-4.66, 0.0, 3.8, 3.8, 3.7]}]}, {"dose": "N2H4", "sum": "RuO4* + 2 N2H4(g) → Ru(s) + 2 N2(g) + 4 H2O(g)", "steps": [{"step": "RuO4* → RuO3* + O*, with no saddle by assumption", "note": "Many starts of RuO4* fell apart as they relaxed on the learned potential PET-MAD, so the simulation lets it split and rejoin with no saddle, beside any path that has one. DFT didn't test that.", "reaction_energy_eV": {"rev-vdW-DF2": -0.93, "r²SCAN+rVV10": -0.97, "optB88-vdW": -0.92, "RPBE": -1.08}}, {"step": "RuO3* → RuO2* + O*", "rev-vdW-DF2": [-1.0, 0.16, 11.2, 11.5, 11.8], "r²SCAN+rVV10": [-1.1, 0.15, 11.4, 11.7, 11.9], "optB88-vdW": [-0.95, 0.16, 11.3, 11.6, 11.8], "RPBE": [-1.06, 0.15, 11.4, 11.6, 11.8], "bonds_at_the_saddle": "Ru–O 2.48 Å", "log10_prefactor": 13.0}, {"step": "N2H4(g) → N2H4*", "times": "2", "rev-vdW-DF2": [-2.04, 0.0, 5.2, 5.1, 5.1], "r²SCAN+rVV10": [-2.25, 0.0, 5.2, 5.1, 5.1], "optB88-vdW": [-2.0, 0.0, 5.2, 5.1, 5.1], "RPBE": [-1.19, 0.0, 5.2, 5.1, 5.1]}, {"step": "RuO2* → RuO* + O*", "rev-vdW-DF2": [-0.58, 0.34, 9.1, 9.7, 10.2], "r²SCAN+rVV10": [-0.63, 0.37, 8.8, 9.5, 9.9], "optB88-vdW": [-0.56, 0.34, 9.1, 9.8, 10.2], "RPBE": [-0.62, 0.41, 8.4, 9.2, 9.7], "bonds_at_the_saddle": "Ru–O 2.39 Å", "log10_prefactor": 12.7}, {"step": "RuO* → Ru(s) + O*, as at a kink, with no saddle by assumption", "reaction_energy_eV": {"rev-vdW-DF2": -0.44, "r²SCAN+rVV10": -0.44, "optB88-vdW": -0.43, "RPBE": -0.41}}, {"step": "N2H4* + O* → NH2NH* + OH*", "times": "2", "rev-vdW-DF2": [-0.16, 0.69, 6.3, 7.3, 8.1], "r²SCAN+rVV10": [-0.18, 0.76, 5.5, 6.7, 7.5], "optB88-vdW": [-0.14, 0.67, 6.5, 7.5, 8.2], "RPBE": [-0.07, 0.89, 4.2, 5.6, 6.6], "bonds_at_the_saddle": "N–H 1.41 Å, H–O 1.15 Å", "log10_prefactor": 13.4}, {"step": "NH2NH* → NHNH* + H*", "times": "2", "rev-vdW-DF2": [-0.52, 0.8, 6.8, 7.9, 8.8], "r²SCAN+rVV10": [-0.61, 0.81, 6.7, 7.9, 8.7], "optB88-vdW": [-0.48, 0.87, 6.0, 7.3, 8.2], "RPBE": [-0.3, 1.02, 4.5, 6.0, 7.1], "bonds_at_the_saddle": "N–H 1.42 Å", "log10_prefactor": 15.0}, {"step": "NHNH* → NHN* + H*", "rev-vdW-DF2": [-0.47, 0.99, 4.9, 6.4, 7.5], "r²SCAN+rVV10": [-0.52, 1.04, 4.4, 6.0, 7.1], "optB88-vdW": [-0.45, 1.05, 4.3, 5.9, 7.1], "RPBE": [-0.48, 0.99, 4.9, 6.4, 7.5], "bonds_at_the_saddle": "N–H 1.45 Å", "log10_prefactor": 15.1}, {"step": "NHNH* → 2 NH*", "rev-vdW-DF2": [-1.46, 0.66, 7.2, 8.3, 9.1], "r²SCAN+rVV10": [-1.49, 0.74, 6.3, 7.6, 8.4], "optB88-vdW": [-1.43, 0.62, 7.6, 8.6, 9.4], "RPBE": [-1.58, 0.66, 7.2, 8.3, 9.1], "bonds_at_the_saddle": "N–N 1.99 Å", "log10_prefactor": 14.1}, {"step": "NHN* → N2* + H*", "rev-vdW-DF2": [-0.23, 1.07, 3.5, 5.3, 6.5], "r²SCAN+rVV10": [-0.28, 1.1, 3.2, 5.0, 6.2], "optB88-vdW": [-0.22, 1.09, 3.3, 5.1, 6.3], "RPBE": [-0.26, 1.07, 3.5, 5.3, 6.5], "bonds_at_the_saddle": "N–H 1.45 Å", "log10_prefactor": 14.7}, {"step": "NH* + O* → OH* + N*", "times": "2", "rev-vdW-DF2": [0.15, 0.71, 6.2, 7.4, 8.2], "r²SCAN+rVV10": [0.09, 0.69, 6.4, 7.6, 8.3], "optB88-vdW": [0.11, 0.74, 5.9, 7.1, 8.0], "RPBE": [0.09, 0.88, 4.5, 5.9, 6.9], "bonds_at_the_saddle": "N–H 1.24 Å, H–O 1.25 Å", "log10_prefactor": 13.7}, {"step": "OH* + H* → H2O*", "times": "4", "rev-vdW-DF2": [0.83, 1.33, -0.3, 2.0, 3.7], "r²SCAN+rVV10": [0.91, 1.45, -1.6, 1.0, 2.8], "optB88-vdW": [0.84, 1.39, -0.9, 1.5, 3.3], "RPBE": [0.77, 1.46, -1.8, 0.8, 2.7], "bonds_at_the_saddle": "O–H 1.33 Å", "log10_prefactor": 13.7}, {"step": "H2O* → H2O(g)", "times": "4", "rev-vdW-DF2": [0.84, 0.84, 6.6, 8.0, 9.0], "r²SCAN+rVV10": [1.0, 1.0, 4.9, 6.6, 7.8], "optB88-vdW": [0.83, 0.83, 6.7, 8.1, 9.0], "RPBE": [0.41, 0.41, 11.2, 11.8, 12.2], "log10_prefactor": 15.4}, {"step": "2 N* → N2*", "rev-vdW-DF2": [1.24, 1.81, -5.9, -2.5, -0.2], "r²SCAN+rVV10": [1.38, 1.99, -7.8, -4.1, -1.5], "optB88-vdW": [1.29, 1.85, -6.3, -2.9, -0.5], "RPBE": [1.33, 1.89, -6.7, -3.2, -0.8], "bonds_at_the_saddle": "N–N 1.80 Å", "log10_prefactor": 13.4}, {"step": "N2* → N2(g)", "times": "2", "rev-vdW-DF2": [1.05, 1.05, 5.9, 7.7, 9.0], "r²SCAN+rVV10": [1.2, 1.2, 4.3, 6.4, 7.9], "optB88-vdW": [0.9, 0.9, 7.4, 9.0, 10.1], "RPBE": [0.12, 0.12, 13.0, 13.1, 13.1], "log10_prefactor": 17.0}]}]}, "competing_reactions": {"fastest_steps_of_each_reactant_and_ligand": {"RuO4*": [{"step": "RuO4* → RuO3* + O*, with no saddle by assumption", "values": "as above"}, {"step": "RuO4* → RuO3* + O*", "rev-vdW-DF2": [-0.93, 0.1, 11.9, 12.1, 12.2], "r²SCAN+rVV10": [-0.97, 0.1, 11.9, 12.0, 12.2], "optB88-vdW": [-0.92, 0.1, 11.9, 12.1, 12.2], "RPBE": [-1.08, 0.09, 12.0, 12.2, 12.3], "bonds_at_the_saddle": "Ru–O 2.46 Å", "log10_prefactor": 12.9}, {"step": "RuO4* → RuO4(g)", "rev-vdW-DF2": [6.56, 6.56, -52.1, -40.0, -31.6], "r²SCAN+rVV10": [7.36, 7.36, -60.6, -47.0, -37.5], "optB88-vdW": [6.55, 6.55, -52.0, -39.9, -31.5], "RPBE": [4.66, 4.66, -31.9, -23.3, -17.4], "log10_prefactor": 17.7}], "N2H4*": [{"step": "N2H4* → 2 NH2*", "rev-vdW-DF2": [-2.42, 0.3, 10.9, 11.3, 11.7], "r²SCAN+rVV10": [-2.54, 0.39, 9.9, 10.6, 11.0], "optB88-vdW": [-2.46, 0.26, 11.3, 11.7, 12.0], "RPBE": [-2.49, 0.27, 11.2, 11.6, 11.9], "bonds_at_the_saddle": "N–N 1.81 Å", "log10_prefactor": 14.0}, {"step": "N2H4* → NH2NH* + H*", "rev-vdW-DF2": [-0.56, 0.68, 8.0, 8.9, 9.6], "r²SCAN+rVV10": [-0.62, 0.74, 7.3, 8.3, 9.1], "optB88-vdW": [-0.52, 0.71, 7.6, 8.6, 9.3], "RPBE": [-0.41, 0.81, 6.7, 7.8, 8.6], "bonds_at_the_saddle": "N–H 1.53 Å", "log10_prefactor": 14.9}, {"step": "N2H4* + O* → NH2NH* + OH*", "values": "as above"}, {"step": "N2H4* → N2H4(g)", "rev-vdW-DF2": [2.04, 2.04, -4.1, -0.5, 2.0], "r²SCAN+rVV10": [2.25, 2.25, -6.2, -2.2, 0.5], "optB88-vdW": [2.0, 2.0, -3.6, -0.1, 2.4], "RPBE": [1.19, 1.19, 5.0, 7.0, 8.4], "log10_prefactor": 17.5}]}, "the_precursor_alone": {"gases_given_off_less_taken_up_per_nm2": {"RuO4(g)": -4.2, "O2(g)": 0.28, "RuO3(g)": 0.018}, "left_on_each_nm2": {"RuO4*": 4.0, "O*": 0.36}, "one_of_its_routes": "RuO4(g) → RuO4*", "steps": [{"step": "RuO4(g) → RuO4*", "values": "as above"}]}, "by_thermodynamics": {"RuO4": {"reaction": "Ru(s) + RuO4(g) → 2 RuO2(s)", "electronic energy, and free energy at 200, 300 and 400 °C with each gas at 1 bar, in eV": {"rev-vdW-DF2": [-3.74, -2.61, -2.39, -2.17], "r²SCAN+rVV10": [-4.71, -3.58, -3.36, -3.14], "optB88-vdW": [-4.13, -3.0, -2.77, -2.55], "RPBE": [-1.54, -0.41, -0.18, 0.04]}}, "N2H4": {"reaction": "N2H4(g) → 2 H2(g) + N2(g)", "electronic energy, and free energy at 200, 300 and 400 °C with each gas at 1 bar, in eV": {"rev-vdW-DF2": [-0.21, -1.88, -2.13, -2.38], "r²SCAN+rVV10": [-0.06, -1.73, -1.98, -2.23], "optB88-vdW": [-0.34, -2.0, -2.25, -2.51], "RPBE": [-0.4, -2.07, -2.32, -2.57]}}}, "decomposition_in_the_gas": {"method": "Single points in Gaussian bases in our DFT code, on PBE0-D3(BJ) structures, for the single steps that a search with the learned potential OrbMol-v2 found likeliest. Saddles have transition-state theory's rates, and bonds that break without one a ceiling, from rejoining at every collision. Surfaces, chains and routes of several steps aren't counted, and can be far faster. Against 5 measured rates of silanes' and aluminium alkyls' eliminations at high pressure, the rates were off by a mean factor of 18.1 in ωB97M-V, 19.8 in PBE0-D3(BJ) and 86.0 in r²SCAN-D4. So ωB97M-V missed our pass mark (tenfold, with differences under 50% off and 85% right in sign). No transition metal's rate was checked, nor the slowing at low pressure. These rates aren't in the simulation.", "RuO4": {"fastest_at_400_°C": "RuO4 → RuO3 + O", "doubts": ["Some of these results are doubtful; see the notes after them."], "log10 of a ceiling on the calculated channels' forward rate per second at 200, 300 and 400 °C": {"ωB97M-V": [-20.2, -14.3, -10.3], "PBE0-D3(BJ)": [-25.2, -18.4, -13.7], "r²SCAN-D4": [-33.4, -25.1, -19.3], "ωB97M(2)": [-27.5, -20.3, -15.3], "CCSD(T)": [-25.0, -18.2, -13.6]}, "notes_on_the_results": {"doubts": ["The total lacks RuO4 → RuO2 + O2, which has no rate but may be faster."]}}, "N2H4": {"fastest_at_400_°C": "N2H4 → 2 NH2", "doubts": ["The total lacks N2H4 → NHNH + H2, which has no rate but may be faster."], "log10 of a ceiling on the calculated channels' forward rate per second at 200, 300 and 400 °C": {"ωB97M-V": [-16.7, -11.6, -8.0], "PBE0-D3(BJ)": [-16.1, -11.1, -7.6], "r²SCAN-D4": [-13.5, -9.0, -5.9], "ωB97M(2)": [-16.8, -11.7, -8.1], "CCSD(T)": [-15.6, -10.7, -7.3]}}}}, "simulated_growth": {"about": "Simulated every 25 °C. Growth is the metal's atoms a nm² in the last cycle, and counts from 0.15. That deposit may then still be changing, by tenfold or more. What one reactant deposits otherwise is named at about that share, and etching is a net loss of the metal. Such rates assume an endless supply of gas. Self-limited growth needn't be saturated, since the cycle may clear the residues that stop a reactant by itself. A window is where growth is self-limited, the metal's share of the deposit is within 9 at.% of the film's, the precursor doesn't go on depositing with its residues, and no foreign solid is named. One is named only if it's favoured at the end of every dose (in unlimited growth, of the precursor's), among the elements and the incomplete set of compounds, nearly all binary, that were calculated. The face also has to hold over one atom a nm² of each of its foreign elements, even if only in whole ligands, so a solid may be favoured within a window too. Of several, the one that gains most for each of its atoms is named, though another may be more stable. All four functionals put every checked deposition from a halide, a carbonyl or RuO4 too far uphill, by about half of its enthalpy's mean size, so a lack of growth, or etching, may be false even where they agree.", "doubt": "In the model all sites are alike, and each fragment and top has the best place that was found, so on this face every site can act as the step's edge, and the terraces have no paths of their own. RuO3 leaves as fast as its vapour pressure in the model allows at 425 to 650 °C in rev-vdW-DF2; 625 to 650 °C in r²SCAN+rVV10; 450 to 650 °C in optB88-vdW. That rate is an upper bound, and the pressure can be several powers of ten off, so any etching, onset or end of growth there is unsure. In rev-vdW-DF2 at 50 to 175 °C the cycles leave over 1.5 units of adsorbed oxide on each nm². It's crowded by its footprint, a rough rule on which the growth can depend strongly. Whether rev-vdW-DF2 has a window rests on which adsorbates are assumed to crowd each other.", "rev-vdW-DF2": {"outcomes": {"50 to 175 °C": "no growth of Ru", "200 to 425 °C": "self-limited growth", "450 to 500 °C": "self-limited growth; the precursor by itself deposits more if its residues can form RuO2", "525 to 650 °C": "unlimited growth, with solid RuO2 favoured; the precursor by itself deposits more if its residues can form RuO2"}, "Ru from the precursor alone": [0, 0.011, 0, 0, 0, 0.029, 0.073], "the same if its residues can form solids": [0, 0.011, 0.019, 0, 0, 0.1, 0.98], "at_175_°C_where_the_cycles_give_no_growth": {"left_on_each_nm2": {"RuO4*": 5.1, "N*": 5.1, "H*": 0.42}, "most_limiting_step": "NH* + O* → OH* + N*, in the dose and purge of N2H4. Its barrier on the bare face is 0.71 eV. Made ten times faster both ways, it raises the growth a few cycles later from 0.044 to 0.17, the most of 27 tried that pile up no residue."}}, "r²SCAN+rVV10": {"outcomes": {"50 °C": "no growth of Ru, with solid RuO2 favoured", "75 to 200 °C": "no growth of Ru", "225 °C": "self-limited growth, with solid RuO2 favoured", "250 to 425 °C": "self-limited growth", "450 to 500 °C": "self-limited growth; the precursor by itself deposits more if its residues can form RuO2", "525 to 650 °C": "unlimited growth, with solid RuO2 favoured; the precursor by itself deposits more if its residues can form RuO2"}, "Ru from the precursor alone": [0, 0, 0, 0, 0, 0.0083, 0.073], "the same if its residues can form solids": [0, 0, 0.029, 0, 0, 0.013, 0.13], "at_200_°C_where_the_cycles_give_no_growth": {"left_on_each_nm2": {"N*": 5.4, "RuO4*": 5.4, "H*": 3.1}, "most_limiting_step": "NH* + O* → OH* + N*, in the dose and purge of N2H4. Its barrier on the bare face is 0.69 eV. Made ten times faster both ways, it raises the growth a few cycles later from 0.012 to 0.039, the most of 27 tried that pile up no residue."}}, "optB88-vdW": {"outcomes": {"50 to 175 °C": "no growth of Ru", "200 to 375 °C": "self-limited growth", "400 to 500 °C": "self-limited growth; the precursor by itself deposits more if its residues can form RuO2", "525 to 650 °C": "unlimited growth, with solid RuO2 favoured; the precursor by itself deposits more if its residues can form RuO2"}, "Ru from the precursor alone": [0, 0.018, 0, 0, 0, 0.0058, 0.029], "the same if its residues can form solids": [0, 0.019, 0, 0, 0, 0.026, 1.2], "at_175_°C_where_the_cycles_give_no_growth": {"left_on_each_nm2": {"N*": 5.2, "RuO4*": 5.1, "H*": 0.088}, "most_limiting_step": "N2H4* + O* → NH2NH* + OH*, in the dose and purge of N2H4. Its barrier on the bare face is 0.67 eV. Made ten times faster both ways, it raises the growth a few cycles later from 0.028 to 0.094, the most of 30 tried that pile up no residue."}}, "RPBE": {"outcomes": {"50 to 100 °C": "no growth of Ru", "125 to 275 °C": "self-limited growth", "300 to 650 °C": "etching"}, "Ru from the precursor alone": [0, -0.023, -0.11, -0.36, -3.0, -15, -58], "at_100_°C_where_the_cycles_give_no_growth": {"left_on_each_nm2": {"RuO4*": 4.0, "RuO3*": 0.51, "NH*": 0.5}, "most_limiting_step": "RuO2* → RuO* + O*, in the dose and purge of N2H4. Its barrier on the bare face is 0.41 eV. Made ten times faster both ways, it raises the growth a few cycles later from 0.0086 to 0.064, the most of 34 tried that pile up no residue."}}, "rev-vdW-DF2, if every adsorbate crowds every other": {"50 to 125 °C": "no growth of Ru", "150 to 350 °C": "no growth of Ru, with solid RuO2 favoured", "375 to 400 °C": "no growth of Ru, with solid RuO2 favoured; the precursor by itself deposits more if its residues can form RuO2", "425 °C": "self-limited growth", "450 to 500 °C": "self-limited growth; the precursor by itself deposits more if its residues can form RuO2", "525 to 650 °C": "unlimited growth, with solid RuO2 favoured; the precursor by itself deposits more if its residues can form RuO2"}}, "one_simulated_cycle": {"about": "Only the largest amounts are given.", "doses": [{"dose": "RuO4", "gases_given_off_less_taken_up": {"N2(g)": 0.16, "O2(g)": 0.048}, "left_after_its_purge": {"N*": 1.5, "O*": 0.24}}, {"dose": "N2H4", "gases_given_off_less_taken_up": {"H2(g)": 14000000, "N2H4(g)": -7200000, "N2(g)": 7200000, "NH3(g)": 1400, "H2O(g)": 17, "NHNH(g)": 0.13}, "left_after_its_purge": {"N*": 1.8, "O*": 0.58}}]}, "simulated_window_up_to_400_°C": {"r²SCAN+rVV10": "250 to 400 °C", "optB88-vdW": "200 to 375 °C", "RPBE": "125 to 275 °C", "rev-vdW-DF2, if every adsorbate crowds every other": "none", "caveat": "Within rev-vdW-DF2's window, a long dose of the precursor by itself favours solid RuO2. It might go on decomposing on that solid, which the model can't show, so a real window may end far lower.", "solids_within_a_cycle": "The model keeps such atoms on top, for another dose to remove, so a real film may be less pure, or that solid.", "self-limited growth, without the window's other conditions": {"r²SCAN+rVV10": "225 to 400 °C", "optB88-vdW": "200 to 400 °C", "RPBE": "125 to 275 °C"}}}